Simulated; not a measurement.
{"formula": "CdZn3Se4", "space_group": "P-43m", "property": "Seebeck coefficient against doping and temperature", "of": {"carriers": "electrons"}, "method": {"name": "Boltzmann equation at a constant relaxation time, on HSE06's bands with spin–orbit coupling, as our own script fitted them to its levels and r²SCAN's", "program": "The DFT code and BoltzTraP2 26.3.1"}, "notes": ["BoltzTraP2 interpolated the bands from 73 k-points that symmetry leaves distinct, and misses further points near the edges by about 1 meV.", "Each mass is that of one parabolic band with as many electrons and the same conductivity or Seebeck coefficient.", "While one sign of carrier conducts, the coefficient depends on how the relaxation time changes with energy, and not on its length. The second set of values has scattering in proportion to the density of states, which in doped crystals missed measurements by more, nearly always falling short, and sometimes had the wrong sign.", "The highest power factor is sought among the dopings of 10¹⁷ to 10²¹ per cm³ that give the coefficient the carriers' own sign, and leave the Fermi level within 0.5 eV of the gap.", "Doping only moves the Fermi level in the static crystal's bands, which is crude at 10²¹ per cm³. Phonon drag and polarons are left out, and whether the crystal can be so doped or so heated isn't calculated.", "The remaining notes are on the crystal's structure and ground state.", "The gap in r²SCAN is typically 20 to 30% too narrow, by our tests."], "caution": "Some of these results are doubtful; see the notes after them.", "structure": {"cell": {"a": 5.783}, "sites": [["Cd", "1a", 0, 0, 0], ["Zn", "3c", 0, 0.5, 0.5], ["Se", "4e", 0.2615, 0.2615, 0.2615]], "relaxed_in": "r²SCAN", "starting_structure": "a calculated one from the Materials Project"}, "values": {"net_doping_per_cm3": [1e+18, 1e+19, 1e+20, 1e+21], "seebeck_coefficient_microvolt_per_K": {"300 K": [-235, -82, -22, null], "600 K": [-324, -146, -44, null], "900 K": [-380, -193, -65, null]}, "seebeck_coefficient_with_scattering_by_density_of_states_microvolt_per_K": {"300 K": [-187, -50, -6, null], "600 K": [-271, -99, -13, null], "900 K": [-322, -139, -23, null]}, "conductivity_over_relaxation_time_1e18_per_ohm_m_s": {"300 K": [0.21, 1.9, 14, null], "600 K": [0.19, 1.8, 14, null], "900 K": [0.18, 1.7, 14, null]}, "fermi_level_above_the_conduction_band_bottom_eV": {"300 K": [0.0, 0.12, 0.48, null], "600 K": [-0.06, 0.1, 0.47, null], "900 K": [-0.15, 0.06, 0.46, null]}, "conductivity_mass_in_electron_masses": {"300 K": [0.14, 0.15, 0.2, null], "600 K": [0.15, 0.15, 0.2, null], "900 K": [0.15, 0.16, 0.21, null]}, "seebeck_mass_in_electron_masses": {"300 K": [0.13, 0.13, 0.16, null], "600 K": [0.13, 0.14, 0.16, null], "900 K": [0.14, 0.14, 0.16, null]}, "highest_power_factor_over_relaxation_time_1e10_W_per_m_K2_s": {"300 K": 1.4, "600 K": 3.9, "900 K": 7.1}, "doping_at_that_power_factor_per_cm3": {"300 K": 4e+18, "600 K": 1e+19, "900 K": 2e+19}, "seebeck_coefficient_at_that_power_factor_microvolt_per_K": {"300 K": -132, "600 K": -136, "900 K": -135}, "gap_of_these_bands_eV": 1.96}, "ground_state": {"method": "r²SCAN", "program": "dft", "energy_above_hull_meV_per_atom": 14, "magnetic_order": "none"}, "notes_on_the_results": {"notes": ["The bands are r²SCAN's, corrected by a fit to HSE06's own levels at 34 k-points. Near the edges the fit misses a point that is left out of it by about 1 meV, on average.", "The bands have a gap of 1.96 eV, against a gap of 1.45 eV in r²SCAN with spin–orbit coupling.", "Within 0.3 eV of their bottom, the conduction bands have minima at Γ (one valley).", "A null Seebeck coefficient at one doping is where the Fermi level would lie over 0.5 eV beyond the gap, which wasn't calculated.", "The remaining notes are on the crystal's structure and ground state.", "Learned potentials relaxed some other structures of this formula and put them higher, and DFT didn't calculate them, so one may still be lower."], "on_the_method": {"known_error": "In our only tests with gaps over 1 eV in r²SCAN, on three oxides and TiCoSb, whose gaps reach 2.2 eV, it fell short of all 14 measured coefficients, typically by a third."}}, "run_times": {"this_property": ["r²SCAN+SOC single point with band energies, 3 runs (8 atoms, 54 k-points): from 20 s (bands at 4 k-points) to 32 s (bands at 19 k-points) on 4 vCPUs (AMD EPYC), summing to 73 s.", "r²SCAN+SOC single point with band energies, 2 runs (8 atoms, 54 k-points): 12 s (bands at 20 k-points) and 21 s (bands at 50 k-points) on 16 vCPUs.", "Gaussian-process model of a hybrid's correction to the bands, 3 runs: 1 to 2 s each on 4 vCPUs (AMD EPYC), summing to 5 s.", "HSE06+SOC single point with band energies, 2 runs (8 atoms, 3×3×3 k-mesh, light settings): 2.5 min (bands at 12 k-points) and 3.4 min (bands at 18 k-points) on 16 vCPUs (AMD EPYC).", "BoltzTraP2, band interpolation and Boltzmann transport (8 atoms, 14 bands, 73 irreducible k-points): 11 s on 4 vCPUs (AMD EPYC).", "BoltzTraP2, band interpolation and search for valleys (8 atoms, 14 bands, 73 irreducible k-points): 8 s on 4 vCPUs (AMD EPYC).", "Together these used 1.8 vCPU-hours."]}}